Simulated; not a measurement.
{"formula": "LaYMg", "space_group": "Cmcm", "property": "Bader charges", "method": {"name": "r²SCAN, with Bader's analysis of the density", "program": "our DFT code", "known_error": "In our tests on over 100 crystals, our DFT code's and VASP's mean charges of an element differed by 0.01 e in the median, and by about 0.3 e at most, in perchlorates, where our DFT code's match a calculation with all the electrons."}, "notes": ["A Bader charge is not an oxidation state: in a salt it's usually smaller, and in an alloy it also counts how the atoms share the space.", "Our own script averages the atoms' charges, and gives any maximum of the density on a bond between two like atoms of a non-metal or metalloid to those atoms.", "Electrons between the atoms, as in an electride, count as an atom's unless the density has a maximum there."], "caution": "The crystal's structure or ground state is in some doubt; see the notes after the results.", "values": {"mean_charges_e": {"La": 0.14, "Y": 0.61, "Mg": -0.76}, "mean_basin_volumes_Å3": {"La": 35.8, "Y": 28.3, "Mg": 30.4}}, "structure": {"cell": {"a": 5.456, "b": 12.744, "c": 5.436}, "sites": [["La", "4c", 0, 0.0883, 0.25], ["Y", "4c", 0, 0.3995, 0.25], ["Mg", "4c", 0, 0.7512, 0.25]], "relaxed_in": "r²SCAN", "starting_structure": "a calculated one from the Alexandria database"}, "ground_state": {"method": "r²SCAN", "program": "our DFT code", "energy_above_hull_meV_per_atom": 28, "magnetic_order": "ferromagnetic", "kind_of_order_is_decided_in_this_method": false}, "notes_on_the_results": {"notes": ["The remaining notes are on the crystal's structure and ground state.", "The magnetic order is undecided, since the lowest states are too close to rank with confidence. DFT often gives a metal weak moments that the real one lacks, so this one's may not be real."]}, "run_times": {"this_property": ["Our DFT code, r²SCAN single point with Bader charges (6 atoms, 504 k-points, spin-polarised): 29 s on 16 vCPUs (AMD EPYC)."]}}